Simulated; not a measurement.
{"formula": "W2Co3Rh3", "space_group": "P-6m2", "property": "electric field gradients and quadrupole couplings", "method": {"name": "r²SCAN", "program": "dft", "known_error": "In our tests on 74 crystals, none a known magnet or with a U, 83 quadrupole couplings lay typically 10% from the measured ones, but small ones can be far off, and in four salts with nearly degenerate d orbitals Fe's Mössbauer splittings were mostly 1.6 to 3 times too large."}, "notes": ["The gradients are for atoms at rest. Vzz is the tensor's principal value of largest size. A coupling is the size of eQVzz/h, for the isotope's tabulated quadrupole moment Q (Stone, IAEA, INDC(NDS)-0833, 2021). A site's number counts its element's sites in the structure's order.", "Spin–orbit coupling is left out, which can move the gradients at and beside W. In our tests it moved some heavy elements' by next to nothing, and Bi's in Bi₂Se₃ by over half.", "We haven't compared a gradient at W1 and W2 with measurement, so the known error doesn't cover it.", "The remaining notes are on the crystal's structure and ground state.", "r²SCAN puts the magnetic metals Cr, Fe and Co too low in energy beside many of their compounds, so one that has been made can seem unstable, most of all where that element is among its competing phases.", "r²SCAN can give a metal moments that are too large, or that the real one lacks, and can choose the wrong order."], "caution": "Some of these results are doubtful; see the notes after them.", "structure": {"cell": {"a": 5.321, "c": 4.25}, "sites": [["W", "1a", 0, 0, 0], ["W", "1d", "1/3", "2/3", 0.5], ["Co", "3j", 0.4979, 0.5021, 0], ["Rh", "3k", 0.8307, 0.1693, 0.5]], "relaxed_in": "r²SCAN", "starting_structure": "a calculated one from the Open Quantum Materials Database"}, "values": {"sites": {"W1": {"Vzz_1e21_V_per_m2": -14.3, "asymmetry": 0.13}, "W2": {"Vzz_1e21_V_per_m2": -3.31, "asymmetry": 0.85}, "Co": {"Vzz_1e21_V_per_m2": -3.49, "asymmetry": 0.77, "isotope": "59Co", "quadrupole_coupling_size_MHz": 35.5, "highest_NQR_line_MHz": 7.12}, "Rh": {"Vzz_1e21_V_per_m2": -2.24, "asymmetry": 0.99}}}, "ground_state": {"method": "r²SCAN", "program": "dft", "energy_above_hull_meV_per_atom": 86, "magnetic_order": "antiferromagnetic", "kind_of_order_is_decided_in_this_method": false}, "notes_on_the_results": {"notes": ["By Löwdin's projections, Co's d orbitals hold 7.74 electrons, and dxy + dx²−y² − (dxz + dyz)/2 − dz² is −0.04, with z along the axis of Vzz. These counts move charge from anions to cations, so they compare only between sites with like neighbours, and to about 0.03 electron. A positive imbalance makes Vzz more positive, but uneven p orbitals, which aren't counted, often outweigh it.", "At W1, W2 and Rh, a coarser mesh of k-points may change the gradient by up to a quarter, or by 0.04 × 10²¹ V/m² where it is small.", "The gradients are those of the magnetic state, whose order, uneven filling of the orbitals or slight distortion can give a site a gradient or an asymmetry that the structure's symmetry forbids. Where it makes a site's atoms differ, the largest is given. Vzz runs from −3.49 to +1.75 at Co and from −2.24 to −1.46 at Rh. An NQR line leaves out the hyperfine field of that order, which would split it.", "Where the asymmetry is near 1, Vzz's sign and axis say little.", "The remaining notes are on the crystal's structure and ground state.", "The magnetic order is undecided, since the lowest states are too close to rank with confidence.", "In its magnetic order, a distortion shifts atoms by up to 0.02 Å, which is averaged out in the structure that is given."]}, "run_times": {"this_property": ["r²SCAN single point with electric field gradients, 2 runs (16 atoms, spin-polarised): 1.7 min (432 k-points) and 6.3 min (880 k-points) on 16 vCPUs (Intel Xeon).", "r²SCAN single point (16 atoms, 600 k-points, spin-polarised): 3.4 min on 16 vCPUs (Intel Xeon).", "Together these used 3.0 vCPU-hours."]}}